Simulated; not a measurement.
{"formula": "PdSbS", "space_group": "P2_13", "property": "phonon-limited electrical resistivity", "method": {"name": "Harmonic phonons and their coupling to the electrons by linear response in r²SCAN, without spin–orbit coupling, and then the Boltzmann equation, whose result our own script scales to the converged plasma energy", "program": "dft", "known_error": "In our tests it gave 0.35 to 1.6 times the measured resistivities of 37 compounds, and typically 0.85 times."}, "notes": ["The mesh of phonons stands for a supercell 12 Å wide. The electrons' smearing of 0.4 eV, with which the phonons were calculated, can hide a weak charge-density wave.", "The wire is a square one, whose walls scatter every electron diffusely.", "In our tests on 20 superconductors, λ in r²SCAN was typically 1.5 times the value inferred from experiment."], "structure": {"cell": {"a": 6.244}, "sites": [["Pd", "4a", 0.0083, 0.0083, 0.0083], ["Sb", "4a", 0.3812, 0.3812, 0.3812], ["S", "4a", 0.6114, 0.6114, 0.6114]], "relaxed_in": "r²SCAN", "starting_structure": "a calculated one from the Materials Project"}, "values": {"resistivity_300K_microohm_cm": 47, "resistivity_rise_300K_percent_per_K": 0.37, "resistivity_77K_microohm_cm": 6.7, "resistivity_of_8nm_wire_along_best_of_three_axes_300K_microohm_cm": 110, "current_weighted_mean_free_path_300K_nm": 12, "drude_lifetime_300K_fs": 18, "electronic_thermal_conductivity_by_wiedemann_franz_300K_W_per_m_K": 16, "plasma_energy_eV": 2.4, "root_mean_square_fermi_speed_1e6_m_per_s": 0.37, "states_of_both_spins_at_fermi_level_per_eV_per_atom": 0.33, "electron_phonon_coupling_lambda": 0.28, "transport_electron_phonon_coupling": 0.27, "phonon_energy_below_which_half_of_the_transport_coupling_lies_meV": 20}, "ground_state": {"method": "r²SCAN", "program": "dft", "energy_above_hull_meV_per_atom": 0, "magnetic_order": "none"}, "notes_on_the_results": {"notes": ["In μΩ cm, the resistivity is 1207 times the transport coupling, λ_tr, over the square of the plasma energy in eV, times 0.94 for how fully 300 K excites the phonons, and times 0.89 for the rest: the current favours the states that scatter least, and the bands change within kT of the Fermi level. The rise with temperature and the value at 77 K are by Ziman's formula, which at 77 K lay 10 to 80% above the full Boltzmann equation in our tests.", "The mean free path isn't scaled to the converged plasma energy, and its convergence with the mesh for the Fermi surface wasn't checked. With an eighth of the points on the mesh for the Fermi surface, the resistivity comes out 6% higher, and the wire's differs by 5%. That is usually mostly the coarser mesh's own error, and no error bar. The full mesh's density of states is within 3% of the converged one. The phonons' own mesh wasn't refined."]}, "run_times": {"this_property": ["r²SCAN single point, 2 runs (12 atoms): 5 s (54 k-points) and 16 s (432 k-points) on 4 vCPUs (AMD EPYC).", "r²SCAN relaxation (12 atoms, 250 k-points, 2 steps): 16 s on 16 vCPUs (Intel Xeon).", "r²SCAN DFPT electron–phonon coupling with its ground state, Boltzmann resistivity and Eliashberg equations (12 atoms, 6×6×6 k-mesh, 2×2×2 q-mesh, 14×14×14 fine k- and q-mesh): 38 min on 60 vCPUs (AMD EPYC).", "Together these used 38 vCPU-hours."]}}